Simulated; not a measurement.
{"formula": "CaCdSn2Se4", "space_group": "P2/m", "property": "point defect", "of": {"defect": "Se vacancy", "site": ["Se", "2m", 0.2599, 0, 0.764]}, "method": {"name": "HSE06 supercell at one k-point, with the atoms held where r²SCAN+rVV10 left them after a search in PBEsol, and corrected for its size", "program": "VASP 6.6.1, with our DFT code for the band gap and the permittivities, and pydefect 0.10.1 for the correction", "known_error": "Seven anion vacancies' levels were 0.5 eV from measured ones on average; those tests had no host whose gap r²SCAN closes."}, "notes": ["VASP then ran HSE06 on six of the defect's structures and on the perfect cell, with the atoms held. Those are the states that were stable in r²SCAN or might become so, and the hybrid hasn't tested any other charge. The valence-band top is the perfect cell's highest level, moved by r²SCAN's step from its k-point to the true top, and the gap of 0.3 eV is HSE06's by our DFT code.", "A shallow level's depth isn't the hybrid's own, since the model takes its mass and permittivity from the study in r²SCAN.", "The values leave out spin–orbit coupling."], "caution": "Some of these results are doubtful; see the notes after them.", "values": {"host_band_gap_eV": 0.27, "stable_charges": [2, 1, 0], "transition_levels": [{"charges": "+2/+1", "above_valence_band_eV": 0.27, "below_conduction_band_eV": 0.0, "kind": "shallow donor"}, {"charges": "+1/0", "above_valence_band_eV": 0.27, "below_conduction_band_eV": 0.0, "kind": "shallow donor"}]}, "structure": {"cell": {"a": 7.232, "b": 4.174, "c": 7.271, "beta": 109.65}, "sites": [["Ca", "1a", 0, 0, 0], ["Cd", "1e", 0.5, 0.5, 0], ["Sn", "1f", 0, 0.5, 0.5], ["Sn", "1g", 0.5, 0, 0.5], ["Se", "2m", 0.2599, 0, 0.764], ["Se", "2n", 0.2494, 0.5, 0.2411]], "relaxed_in": "r²SCAN+rVV10", "starting_structure": "a calculated one from the Alexandria database"}, "ground_state": {"method": "r²SCAN+rVV10", "program": "our DFT code", "energy_above_hull_meV_per_atom": 81, "magnetic_order": "none"}, "notes_on_the_results": {"notes": ["Charges from +2 to −4 were calculated, in a supercell of 48 atoms whose images lie 11.0 Å apart. There, at one mean-value k-point, away from Γ, VASP relaxed 24 defect structures with PBEsol, and then, with r²SCAN+rVV10, the best at each charge that the defect held. A relaxation stops, often at its first step in the second functional, once it is predicted to gain under 4 meV more in the first or 8 meV in the second, and that gain is counted. One that runs out of steps may have up to 50 meV left. The size correction (after Kumagai and Oba) uses a static permittivity of 91 to 124 by axis, from our DFT code's perturbation theory with r²SCAN. That functional gives this crystal next to no gap, so the permittivity is a rough one, from a coarse k-mesh that avoids the points of high symmetry, and with the response to a field in HSE06. Of two sites it is on the one that is lowest at a charge of +2, by 0.06 eV in PBEsol. Its other charges were started only there, and on another site its levels may differ.", "As the Fermi level rises through the gap, the defect's charge goes from +2 to +1, then 0. (+2/+1) is shallow: no deeper state of its electron was found, and a hydrogen-like model with a calculated band mass of 0.19 free-electron masses binds it by under 0.01 eV. (+1/0) is shallow: no deeper state of its electron was found, and a hydrogen-like model with a calculated band mass of 0.19 free-electron masses binds it by under 0.01 eV. No negative state was found to be stable in the gap (though the crossing (+2/−3) lies only 0.20 eV inside the conduction band).", "Counting from the valence-band top, the study from r²SCAN+rVV10's energies, in the same gap, has (+2/+1) shallow, under 0.01 eV from the conduction-band bottom by a hydrogen-like model; (+1/0) shallow, under 0.01 eV from the conduction-band bottom by a hydrogen-like model.", "At a charge of +2, its 2 nearest Cd (at first 2.88 Å away) move about 0.3 Å outwards, its nearest Ca (at first 2.94 Å away) moves about 0.3 Å outwards, and its 3 nearest Sn (at first 2.99 to 3.02 Å away) move about 0.1 Å inwards.", "With so narrow a gap in r²SCAN the bands are far from parabolic, so the band mass is rough, and so is a shallow level's depth.", "In r²SCAN+rVV10 the crystal's bands meet or nearly do, so its step to the valence-band top is rough.", "The remaining notes are on the crystal's structure and ground state.", "The ground state's bands, in r²SCAN+rVV10, touch or overlap only slightly, and that functional can close a real gap."]}, "run_times": {"this_property": ["Our DFT code, r²SCAN single point, 2 runs (8 atoms): 12 s (48 k-points) and 30 s (200 k-points) on 4 vCPUs (Intel Xeon).", "Our DFT code, r²SCAN single point with band energies, 2 runs (8 atoms, 120 k-points): 12 s (bands at 193 k-points) and 49 s (bands at 951 k-points) on 16 vCPUs.", "Our DFT code, r²SCAN single point with band energies, 2 runs (8 atoms): 22 s (120 k-points, bands at 10 k-points) and 24 s (96 k-points, bands at 4 k-points) on 4 vCPUs (Intel Xeon).", "Our DFT code, HSE06 single point with band energies, 2 runs (8 atoms, 80 k-points): 1.9 min (bands at 2 k-points) and 3.8 min (bands at 5 k-points) on 16 vCPUs.", "Our DFT code, r²SCAN DFPT permittivity and Born charges with their ground state (8 atoms, 48 k-points): 2.9 min on 16 vCPUs (Intel Xeon).", "Our DFT code, HSE06 DFPT permittivity and Born charges with their ground state (8 atoms, 48 k-points): 14 min on 32 vCPUs (Intel Xeon).", "Our DFT code, r²SCAN DFPT Γ-point phonons with their ground state (8 atoms, 48 k-points): 8.3 min on 16 vCPUs (Intel Xeon).", "pydefect, finite-size charge corrections, 32 runs: 2 to 3 s each on 4 vCPUs (AMD EPYC), summing to 77 s.", "Its runs, timed or not, include those on the perfect crystal, and the semilocal search for the defect's structures."]}}